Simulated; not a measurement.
{"formula": "Ag2CdGeTe2Se2", "space_group": "C2", "property": "relaxed structure and formation energy", "method": {"name": "r²SCAN+rVV10", "program": "dft", "known_error": "On compounds with a large volume per atom in our tests, it missed measured formation enthalpies by 0.06 eV per atom and volumes by 1.7% on average. Its competing phases and elements may have used one too. Put on one zero, their energies agreed within 0.13 meV per atom in nine of ten, but about one magnetic run in fifty ended in another state."}, "notes": ["A learned potential took the relaxation's first steps, and DFT finished it. No distortion of lower symmetry was looked for, except any that an order of spins or orbitals brings, so the crystal may be unstable against one.", "The values with spin–orbit coupling rest on a further run, with no atom moved. All the others leave it out.", "The hull is built from a list of measured and predicted phases of these elements, in the same method. Most of those were relaxed by a learned potential and then loosely by DFT, which in a few left the potential's cell as it was.", "In our tests the cohesive energies of 22 transition metals missed by 0.4 eV per atom on average, and a compound carries its elements' errors in proportion.", "The formation energy is relative to fcc Ag, hcp Cd, diamond Ge, trigonal Te and trigonal Se.", "Our list of phases has no other structure of this formula, so none was compared.", "Its two gaps alone don't show whether spin–orbit coupling has inverted the bands.", "r²SCAN+rVV10 puts Cu's and Ag's filled d levels too high, so such a compound's gap is typically 0.6 to 1.1 eV too narrow, and can close.", "With spin–orbit coupling a gap in r²SCAN+rVV10 is usually too narrow, unless the bands are inverted, so it needn't be nearer the real one than the gap without."], "caution": "Some of these results are doubtful; see the notes after them.", "values": {"formation_energy_eV_per_atom": -0.247, "energy_above_hull_meV_per_atom": 34, "cohesive_energy_eV_per_atom": 3.01, "band_gap_eV": 0.33, "gap_is_direct": true, "least_direct_gap_eV": 0.33, "density_g_per_cm3": 5.92, "volume_Å3_per_atom": 28.54, "magnetic_order": "none", "formation_energy_with_spin_orbit_eV_per_atom": -0.243, "band_gap_with_spin_orbit_eV": 0.22, "least_direct_gap_with_spin_orbit_eV": 0.22, "dimensions_of_bonding": 3, "is_polar": true, "nearest_neighbours_Å": {"Ge–Se": 2.39, "Ag–Se": 2.6, "Ge–Te": 2.61, "Cd–Se": 2.7}, "neighbours": {"Ag": "2 Se at 2.60 and 2.63 Å and 2 Te at 2.74 and 2.79 Å [AgSe₂Te₂ tetrahedron, angles 101 to 120°]", "Cd": "2 Se at 2.70 Å and 2 Te at 2.84 Å [CdSe₂Te₂ tetrahedron, angles 104 to 114°]", "Ge": "2 Se at 2.39 Å and 2 Te at 2.61 Å [GeSe₂Te₂ tetrahedron, angles 105 to 116°]", "Te": "1 Ge at 2.61 Å, 2 Ag at 2.74 and 2.79 Å and 1 Cd at 2.84 Å", "Se": "1 Ge at 2.39 Å, 2 Ag at 2.60 and 2.63 Å and 1 Cd at 2.70 Å"}, "lowest_mixture_of_other_formulas": [{"formula": "Ag8GeTe6", "space_group": "Pna2_1", "share_of_atoms": 0.469, "formation_energy_eV_per_atom": -0.076, "structure_is_by_analogy": true}, {"formula": "Cd2GeSe4", "space_group": "I-4", "share_of_atoms": 0.438, "formation_energy_eV_per_atom": -0.551, "structure_is_by_analogy": true}, {"formula": "GeTe", "space_group": "R-3m", "share_of_atoms": 0.062, "formation_energy_eV_per_atom": -0.069, "structure_is_from": "Alexandria"}, {"formula": "Te", "share_of_atoms": 0.031}], "energy_above_that_mixture_meV_per_atom": 34}, "structure": {"cell": {"a": 13.625, "b": 6.096, "c": 6.067, "beta": 115.02}, "sites": [["Ag", "4c", 0.2481, 0, 0.2837], ["Cd", "2a", 0, 0.5347, 0], ["Ge", "2b", 0, 0.0522, 0.5], ["Te", "4c", 0.1307, 0.7986, 0.8459], ["Se", "4c", 0.114, 0.2608, 0.3693]], "relaxed_in": "r²SCAN+rVV10", "before_relaxation": {"source": "a calculated one from the Open Quantum Materials Database", "space_group": "C2", "cell": {"a": 13.866, "b": 6.219, "c": 6.201, "beta": 115.47}, "sites": [["Ag", "4c", 0.2496, 0, 0.2725], ["Cd", "2a", 0, 0.4882, 0], ["Ge", "2b", 0, 0.0233, 0.5], ["Te", "4c", 0.1265, 0.7748, 0.8571], ["Se", "4c", 0.1183, 0.238, 0.3871]]}}, "notes_on_the_results": {"notes": ["With a gap as narrow as this crystal's, r²SCAN+rVV10 can put the wrong valley lowest, as it does in Ge.", "Through its 2 Te and 2 Se, Ag shares corners with 4 Ag (Ag–Se/Te–Ag 100 to 113°), 4 Cd and 4 Ge. Through its 2 Te and 2 Se, Cd shares corners with 8 Ag and 4 Ge. Through its 2 Te and 2 Se, Ge shares corners with 8 Ag and 4 Cd.", "No moments survive from a start with parallel spins.", "The band gap is direct, at Γ."]}, "run_times": {"relaxation_and_ground_state": ["The learned potential PET-MAD, first guess at the structure, which DFT may not use (8 atoms): 12 s on 4 vCPUs (Intel Xeon).", "r²SCAN+rVV10 single point, 6 runs (8 atoms): from 8 s (48 k-points) to 66 s (36 k-points, spin-polarised) on 4 vCPUs, summing to 2.7 min.", "r²SCAN+rVV10 relaxation (8 atoms, 75 k-points, 7 steps): 13 s on 16 vCPUs (AMD EPYC).", "r²SCAN+rVV10 single point with band energies (8 atoms, 96 k-points, bands at 185 k-points): 3 s on one H100 GPU.", "r²SCAN+rVV10 single point with band energies (8 atoms, 96 k-points, bands at 5 k-points): 18 s on 4 vCPUs (Intel Xeon 6975P-C).", "r²SCAN+rVV10+SOC single point with band energies (8 atoms, 48 k-points, bands at 11 k-points): 28 s on 4 vCPUs (Intel Xeon 6975P-C).", "r²SCAN+rVV10+SOC single point with band energies (8 atoms, 48 k-points, with a search for the band edges over many further k-points): 4 s on one H100 GPU.", "Together these used 18 vCPU-minutes and 7 s of an H100."]}}